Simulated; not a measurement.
{"formula": "ScInSe2", "space_group": "R-3m", "property": "Seebeck coefficient against doping and temperature", "of": {"carriers": "electrons"}, "method": {"name": "Boltzmann equation at a constant relaxation time, on r²SCAN's bands with spin–orbit coupling and without rVV10", "program": "The DFT code and BoltzTraP2 26.3.1", "known_error": "In our tests on 18 doped crystals with gaps under 1 eV in r²SCAN, it missed 76 measured coefficients by 24 μV/K in the median, and nine in ten by under 100."}, "notes": ["The undoped values hang on the gap, and the coefficient above all on the assumption that electrons and holes have the same relaxation time.", "Each mass is that of one parabolic band with as many electrons and the same conductivity or Seebeck coefficient. Those are of the electrons alone, and count the undoped crystal's own among them.", "The values without an axis are for grains of all orientations side by side.", "While one sign of carrier conducts, the coefficient depends on how the relaxation time changes with energy, and not on its length. The second set of values has scattering in proportion to the density of states, which in doped crystals missed measurements by more, nearly always falling short, and sometimes had the wrong sign.", "Doping only moves the Fermi level in the static crystal's bands, which is crude at 10²¹ per cm³. Phonon drag and polarons are left out, and whether the crystal can be so doped or so heated isn't calculated."], "caution": "Some of these results are doubtful; see the notes after them.", "structure": {"cell": {"a": 3.896, "c": 22.827}, "sites": [["Sc", "3a", 0, 0, 0], ["In", "3b", 0, 0, 0.5], ["Se", "6c", 0, 0, 0.2665]], "relaxed_in": "r²SCAN+rVV10", "starting_structure": "a calculated one, made by putting other elements into a structure from the Materials Project or the Crystallography Open Database and relaxing it with the learned potential PET-OMat"}, "values": {"net_doping_per_cm3": [1e+18, 1e+19, 1e+20, 1e+21], "seebeck_coefficient_microvolt_per_K": {"300 K": [-476, -420, -234, -95], "600 K": [106, -97, -325, -163], "900 K": [82, 48, -245, -206]}, "seebeck_coefficient_with_scattering_by_density_of_states_microvolt_per_K": {"300 K": [354, -298, -160, -54], "600 K": [218, 260, 25, -106], "900 K": [154, 166, 216, -79]}, "seebeck_coefficient_by_axis_microvolt_per_K": {"a": {"300 K": [-562, -425, -237, -93], "600 K": [-56, -282, -333, -161], "900 K": [-41, -96, -323, -205]}, "c": {"300 K": [-28, -376, -202, -111], "600 K": [245, 230, -250, -187], "900 K": [186, 190, 64, -218]}}, "conductivity_over_relaxation_time_1e18_per_ohm_m_s": {"300 K": [0.035, 0.3, 2.9, 24], "600 K": [0.75, 0.62, 2.5, 23], "900 K": [2.8, 2.6, 3.0, 22]}, "conductivity_over_relaxation_time_by_axis_1e18_per_ohm_m_s": {"a": {"300 K": [0.044, 0.41, 4.0, 33], "600 K": [0.52, 0.59, 3.4, 31], "900 K": [1.9, 1.9, 3.6, 29]}, "c": {"300 K": [0.017, 0.089, 0.78, 4.8], "600 K": [1.2, 0.68, 0.69, 5.6], "900 K": [4.5, 3.9, 1.8, 6.0]}}, "undoped_seebeck_coefficient_microvolt_per_K": {"300 K": 236, "600 K": 122, "900 K": 85}, "undoped_seebeck_coefficient_with_scattering_by_density_of_states_microvolt_per_K": {"300 K": 409, "600 K": 212, "900 K": 152}, "undoped_seebeck_coefficient_by_axis_microvolt_per_K": {"a": {"300 K": 4, "600 K": -27, "900 K": -35}, "c": {"300 K": 424, "600 K": 243, "900 K": 186}}, "undoped_conductivity_over_relaxation_time_1e18_per_ohm_m_s": {"300 K": 0.029, "600 K": 0.79, "900 K": 2.8}, "undoped_conductivity_over_relaxation_time_by_axis_1e18_per_ohm_m_s": {"a": {"300 K": 0.019, "600 K": 0.53, "900 K": 1.9}, "c": {"300 K": 0.048, "600 K": 1.3, "900 K": 4.6}}, "undoped_carriers_of_each_sign_per_cm3": {"300 K": 1.7e+17, "600 K": 5.3e+18, "900 K": 2.1e+19}, "fermi_level_above_the_conduction_band_bottom_eV": {"300 K": [-0.12, -0.06, 0.01, 0.11], "600 K": [-0.21, -0.17, -0.06, 0.09], "900 K": [-0.28, -0.26, -0.15, 0.05]}, "conductivity_mass_in_electron_masses": {"300 K": [0.93, 0.93, 0.97, 1.2], "600 K": [1.1, 1.1, 1.1, 1.2], "900 K": [1.2, 1.2, 1.2, 1.3]}, "seebeck_mass_in_electron_masses": {"300 K": [2.6, 2.7, 2.8, 3.4], "600 K": [3.2, 3.2, 3.2, 3.5], "900 K": [3.3, 3.3, 3.3, 3.4]}, "highest_power_factor_over_relaxation_time_1e10_W_per_m_K2_s": {"300 K": 21, "600 K": 61, "900 K": 92}, "doping_at_that_power_factor_per_cm3": {"300 K": 6e+20, "600 K": 1e+21, "900 K": 1e+21}, "seebeck_coefficient_at_that_power_factor_microvolt_per_K": {"300 K": -116, "600 K": -163, "900 K": -206}, "gap_of_these_bands_eV": 0.24}, "ground_state": {"method": "r²SCAN+rVV10", "program": "dft", "energy_above_hull_meV_per_atom": 36, "magnetic_order": "none"}, "notes_on_the_results": {"notes": ["The undoped crystal's own electrons and holes change the coefficient by 10 μV/K or more up to 10¹⁸ per cm³ at 300 K, up to 10²⁰ at 600 K and up to 10²⁰ at 900 K, and the second set's often at heavier doping and lower temperature too. Those values, of which some even have their sign reversed, hang on the gap, and on giving electrons and holes the same relaxation time. r²SCAN usually makes a gap too narrow. HSE06 gives these bands a gap of 0.45 eV.", "The bands have a gap of 0.24 eV, against a gap of 0.26 eV without spin–orbit coupling.", "Within 0.3 eV of their bottom, the conduction bands have minima at the zone-boundary point k = (0.5, 0, 0.5) (3 valleys) and at the zone-boundary point k = (0, 0.5, 1) (3 valleys, 0.12 eV higher). Here k is in the reciprocal axes of the conventional cell. Valleys with a barrier of under 15 meV between them count as one. Where two bands cross, the interpolation can make the crossing look like a valley.", "The sums count the calculated bands' states within 1.2 eV of the band edges, with BoltzTraP2's limit on the Fermi function's argument (fd._FD_XMAX) set to 60. For the second set, our script finds the mean squared velocity at each energy in bins of 0.005 meV, on up to eight randomly shifted k-meshes.", "BoltzTraP2 interpolated the bands from 255 k-points that symmetry leaves distinct, and misses further points near the edges by about 1 meV. As a check, the sums were repeated with those further points in the interpolation, and on a coarser mesh of the interpolated bands, each time with other random shifts. That changes the given tables of Seebeck coefficients and conductivities by 2% or less, with a coefficient's size taken as at least 86 μV/K and at most 500.", "The highest power factor is sought among the dopings of 10¹⁷ to 10²¹ per cm³ that give the coefficient the carriers' own sign, and leave the Fermi level within 0.5 eV of the gap. At 600 and 900 K it is still rising at one of those limits.", "The remaining notes are on the crystal's structure and ground state.", "In r²SCAN+rVV10, a gap as narrow as this crystal's is often half the real one, or less."]}, "run_times": {"this_property": ["r²SCAN single point, 2 runs (4 atoms): 4 s (400 k-points) and 6 s (100 k-points) on 4 vCPUs.", "r²SCAN single point with band energies, 2 runs (4 atoms, 256 k-points): 5 s (bands at 53 k-points) and 6 s (bands at 150 k-points) on 4 vCPUs (AMD EPYC 9R45).", "r²SCAN+SOC single point with band energies, 3 runs (4 atoms, 242 k-points): from 14 s (bands at 34 k-points) to 17 s (bands at 59 k-points) on 4 vCPUs (AMD EPYC), summing to 46 s.", "r²SCAN+SOC single point with band energies (4 atoms, 242 k-points, bands at 152 k-points): 11 s on 16 vCPUs (AMD EPYC).", "BoltzTraP2, band interpolation and Boltzmann transport, 3 runs (4 atoms, 4 bands): from 22 s to 39 s (both of those: 255 irreducible k-points) on 4 vCPUs (Intel Xeon), summing to 86 s.", "BoltzTraP2, band interpolation and search for valleys (4 atoms, 4 bands, 255 irreducible k-points): 12 s on 4 vCPUs (AMD EPYC).", "Together these used 14 vCPU-minutes."]}}